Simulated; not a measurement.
{"formula": "Y5Fe2Ag", "space_group": "I4/mcm", "property": "electric field gradients and quadrupole couplings", "method": {"name": "r²SCAN", "program": "dft", "known_error": "In our tests on 74 crystals, none a known magnet or with a U, 83 quadrupole couplings lay typically 10% from the measured ones, but small ones can be far off, and in four salts with nearly degenerate d orbitals Fe's Mössbauer splittings were mostly 1.6 to 3 times too large."}, "notes": ["The gradients are for atoms at rest. Vzz is the tensor's principal value of largest size. A site's number counts its element's sites in the structure's order.", "The remaining notes are on the crystal's structure and ground state.", "r²SCAN puts the magnetic metals Cr, Fe and Co too low in energy beside many of their compounds, so one that has been made can seem unstable, most of all where that element is among its competing phases.", "r²SCAN can give a metal moments that are too large, or that the real one lacks, and can choose the wrong order."], "caution": "Some of these results are doubtful; see the notes after them.", "structure": {"cell": {"a": 7.406, "c": 14.769}, "sites": [["Y", "4c", 0, 0, 0], ["Y", "16l", 0.1737, 0.6737, 0.1404], ["Fe", "8h", 0.3907, 0.8907, 0], ["Ag", "4a", 0, 0, 0.25]], "relaxed_in": "r²SCAN", "starting_structure": "a calculated one from the Alexandria database"}, "values": {"sites": {"Y1": {"Vzz_1e21_V_per_m2": 5.16, "asymmetry": 0.66}, "Y2": {"Vzz_1e21_V_per_m2": -1.88, "asymmetry": 0.08}, "Fe": {"Vzz_1e21_V_per_m2": -4.03, "asymmetry": 0.73}, "Ag": {"Vzz_1e21_V_per_m2": 5.42, "asymmetry": 0.01, "Vzz_axis": "at right angles to c"}}}, "ground_state": {"method": "r²SCAN", "program": "dft", "energy_above_hull_meV_per_atom": 77, "magnetic_order": "antiferromagnetic", "kind_of_order_is_decided_in_this_method": false}, "notes_on_the_results": {"notes": ["By Löwdin's projections, Ag's d orbitals hold 9.73 electrons, and dxy + dx²−y² − (dxz + dyz)/2 − dz² is 0.00, with z along the axis of Vzz. These counts move charge from anions to cations, so they compare only between sites with like neighbours, and to about 0.03 electron. A positive imbalance makes Vzz more positive, but uneven p orbitals, which aren't counted, often outweigh it.", "At Y1, Y2 and Fe, a coarser mesh of k-points may change the gradient by up to a quarter, or by 0.04 × 10²¹ V/m² where it is small.", "The gradients are those of the magnetic state, whose order, uneven filling of the orbitals or slight distortion can give a site a gradient or an asymmetry that the structure's symmetry forbids. Where it makes a site's atoms differ, the largest is given. Vzz runs from −1.88 to −1.69 at Y2 and from −4.03 to −0.56 at Fe.", "The remaining notes are on the crystal's structure and ground state.", "The magnetic order is undecided, since the lowest states are too close to rank with confidence.", "In its magnetic order, a distortion strains the crystal by up to 2.1% and shifts atoms by up to 0.02 Å, which is averaged out in the structure that is given."]}, "run_times": {"this_property": ["r²SCAN single point with electric field gradients, 2 runs (32 atoms, spin-polarised): 2.3 min (128 k-points) and 4.9 min (60 k-points) on 16 vCPUs.", "r²SCAN single point (32 atoms, 128 k-points, spin-polarised): 4.0 min on 16 vCPUs (Intel Xeon).", "Together these used 3.0 vCPU-hours."]}}